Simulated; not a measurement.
{"formula": "Ta3N5", "space_group": "Cmcm", "property": "the optical frequencies, with the atoms that move in each", "method": {"name": "lattice dynamics at Γ, starting from the crystal as relaxed in r²SCAN+rVV10", "program": "our DFT code", "run_in": "r²SCAN+rVV10", "as_run": ["Our DFT code calculated the vibrations at Γ from displacements in r²SCAN+rVV10, for the relaxed crystal."], "in_general": "The harmonic frequencies at the zone centre of the primitive cell are calculated in the ground state's own method and magnetic order, for a metal or an insulator. They leave out the longitudinal shift, anharmonicity and the rest of the zone, so they can't show that a crystal is stable. Against 15 or more crystals' measurements, r²SCAN's and HSE06's highest frequency was typically 2 or 3% off, more if soft. Our DFT code gives the force constants, or VASP the forces on displaced atoms, from which our own scripts take them. The scripts impose the crystal's symmetry and the acoustic sum rule, and find the modes."}, "notes": ["Our DFT code calculated the vibrations at Γ from displacements in r²SCAN+rVV10, for the relaxed crystal."], "structure": {"cell": {"a": 3.867, "b": 10.243, "c": 10.273}, "sites": [["Ta", "4c", 0, 0.1969, 0.25], ["Ta", "8f", 0, 0.1334, 0.5601], ["N", "4c", 0, 0.7632, 0.25], ["N", "8f", 0, 0.047, 0.1191], ["N", "8f", 0, 0.3081, 0.0738]], "relaxed_in": "r²SCAN+rVV10", "starting_structure": "a measured one from the Crystallography Open Database"}, "values": {"lowest_optical_vibration_at_Γ_in_cm⁻¹": 87, "highest_vibration_at_Γ_without_the_longitudinal_shift_in_cm⁻¹": 905}, "notes_on_the_results": {"notes": ["Optical vibrations at Γ in cm⁻¹, each with the element that has the largest share of its kinetic energy: 87 (93% Ta), 90 (96% Ta), 91 (93% Ta), 100 (99% Ta), 105 (97% Ta), 121 (99% Ta), 123 (99% Ta), 128 (97% Ta), 141 (99% Ta), 158 (94% Ta), 172 (91% Ta), 182 (100% N), 185 (97% Ta), 202 (95% Ta), 233 (97% Ta), 246 (96% N), 271 (97% Ta), 277 (87% N), 280 (95% N), 303 (94% N), 324 (92% N), 326 (94% N), 404 (95% N), 411 (96% N), 474 (94% N), 474 (95% N), 504 (98% N), 518 (98% N), 524 (96% N), 530 (100% N), 551 (97% N), 551 (98% N), 561 (97% N), 592 (99% N), 598 (98% N), 611 (99% N), 619 (100% N), 696 (96% N), 702 (99% N), 711 (99% N), 752 (99% N), 788 (99% N), 860 (99% N), 874 (99% N), 905 (100% N). In a polar crystal these are the transverse frequencies.", "Each element's frequency in cm⁻¹, if one of its atoms moved in every primitive cell, all in step, with the other atoms held, as a root mean square over sites and directions: Ta 175 and N 566. That leaves out the forces between an atom and its own copies, the nearest 3.9 Å away, so an atom that moved alone could be far faster. The root mean square of all the frequencies at Γ, with the three acoustic ones as zero, is 460 cm⁻¹."]}, "run_times": {"this_calculation": ["Our DFT code, r²SCAN+rVV10 finite-difference Γ-point phonons with their ground state (16 atoms, 80 k-points): 5.3 min on 16 vCPUs (Intel Xeon)."]}}